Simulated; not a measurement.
{"formula": "InAs", "space_group": "F-43m", "property": "a first look at the phonon spectrum and its stability", "method": {"name": "harmonic phonons in a learned potential, starting from the crystal as relaxed in r²SCAN+rVV10", "program": "the learned potential PET-OMat", "settings": {"potential": "PET-OMat"}, "run_in": "PET-OMat", "by_quantity": ["standard entropy: PET-OMat, harmonic, on a structure that the potential relaxed and DFT didn't, at 298 K", "heat capacity: PET-OMat, harmonic, at constant volume, on a structure that the potential relaxed and DFT didn't, at 298 K", "highest phonon at Γ without LO–TO splitting: PET-OMat, harmonic, on a structure that the potential relaxed and DFT didn't"], "in_general": "The potential, and not DFT, relaxes the crystal. Force constants come from moving each atom in a supercell. A potential has no electric fields or spins, so the LO–TO splitting is missing. In PET-MAD, 14 of 217 non-magnetic crystals known at room temperature have imaginary modes, and nine in ten of the stable ones' entropies lie within 8% of measured ones (CRC Handbook; Robie and Hemingway, 1995). The potential gives the forces, and no DFT is run. Our own scripts relax the crystal, and find the force constants and frequencies at the calculated wavevectors. phonopy interpolates, and the scripts sum over its modes."}, "notes": ["Dispersion: every mode's frequency in cm⁻¹ along three lines from Γ, in the reciprocal axes of the conventional cell, up to the wave that doubles the primitive cell. A point with * is interpolated."], "values": {"has_no_imaginary_phonon_by_a_learned_potential": true, "lowest_optical_phonon_at_Γ_(negative_if_imaginary)_by_a_learned_potential_in_cm⁻¹": 199, "highest_phonon_at_Γ_without_the_LO_shift_by_a_learned_potential_in_cm⁻¹": 199, "lowest_phonon_among_the_waves_that_double_the_cell_(negative_if_imaginary)_by_a_learned_potential_in_cm⁻¹": 43, "most_imaginary_phonon_(negative_or_0_if_there_is_none)_by_a_learned_potential_in_cm⁻¹": 0, "top_of_the_phonon_spectrum_by_a_learned_potential_in_cm⁻¹": 213, "mean_phonon_frequency_by_a_learned_potential_in_cm⁻¹": 137, "ratio_of_the_lowest_phonon_gap's_upper_edge_to_its_lower_(1_if_there_is_no_gap)_by_a_learned_potential": 1.07, "zero-point_energy_by_a_learned_potential_in_meV_per_atom": 25.4, "vibrational_entropy_at_298_K_by_a_learned_potential_in_J/(K·mol_of_atoms)": 39.6, "harmonic_heat_capacity_at_298_K_by_a_learned_potential_in_J/(K·mol_of_atoms)": 23.9}, "structure": {"cell": {"a": 6.083}, "sites": [["In", "4a", 0, 0, 0], ["As", "4c", 0.25, 0.25, 0.25]], "relaxed_in": "r²SCAN+rVV10", "starting_structure": "a measured one from the Crystallography Open Database"}, "notes_on_the_results": {"notes": ["Harmonic phonons in the learned potential PET-OMat, which learned PBE, from moving each atom in a supercell at least 21 Å across. The potential itself relaxed the crystal, to 29.67 Å³ per atom, and every value here is for that structure, which DFT didn't relax. The potential has no electric fields, so a polar insulator's LO–TO splitting is missing, and the top of its spectrum may be too low.", "Stability: no mode is imaginary at the wavevectors that were calculated, and the interpolation finds none between them, though it can miss a weak instability to a uniform strain.", "At Γ the optical modes are at 199 (×3) cm⁻¹. The whole spectrum's top is 213 cm⁻¹.", "On the zone's boundary, where a wave doubles the cell, the lowest mode at each point is 43 cm⁻¹ at L and 54 cm⁻¹ at X. The softest has 65% of its kinetic energy on In and 35% on As, and moves the atoms mostly across the wavevector.", "Branches, with each element's share of their kinetic energy: 3 from 0 to 157 cm⁻¹ (73% In, 27% As); 3 from 169 to 213 cm⁻¹ (73% As, 27% In). The gap between them is 12 cm⁻¹ wide, and the frequency of its upper edge is 1.07 times that of its lower edge.", "The mean frequency is 137 cm⁻¹. By element it is 113 for In and 161 for As. At 298 K the root-mean-square displacement along one axis is 0.113 Å for In and 0.103 Å for As.", "The zero-point energy is 25.4 meV per atom, and the vibrational free energy, with it, is −42 meV per atom at 298 K, −196 at 600 K and −459 at 1000 K. At 298 K the entropy is 39.6 and the heat capacity at constant volume 23.9 J/(K·mol of atoms), which is 96% of 3R. These leave out anharmonicity, thermal expansion and any part of the electrons or spins.", "Along (ζ, 0, 0), ζ = 0: 0 (×3), 199 (×3); ζ = 1/4*: 33 (×2), 48, 198 (×2), 207; ζ = 1/2: 48 (×2), 96, 195 (×2), 209; ζ = 3/4*: 52 (×2), 136, 196 (×2), 197; ζ = 1: 54 (×2), 157, 185, 196 (×2).", "Along (ζ, ζ, 0), ζ = 0: as above; ζ = 1/4: 32, 44, 71, 196, 197, 213; ζ = 1/2: 50, 70, 117, 184, 195, 210; ζ = 3/4: 54, 73, 143, 174, 195, 208; ζ = 1: 54 (×2), 157, 185, 196 (×2).", "Along (ζ, ζ, ζ), ζ = 0: as above; ζ = 1/8*: 24 (×2), 48, 198 (×2), 206; ζ = 1/4*: 37 (×2), 91, 198 (×2), 208; ζ = 3/8*: 42 (×2), 128, 196, 197 (×2); ζ = 1/2: 43 (×2), 143, 190, 196 (×2)."]}, "run_times": {"this_calculation": ["The learned potential PET-OMat, relaxation, and finite-displacement phonons in a supercell (256 atoms, 12 displacements): 14 s on 4 vCPUs (Intel Xeon).", "phonopy, phonon spectrum and thermal properties from given force constants (2 atoms): 2 s on 4 vCPUs (AMD EPYC).", "phonopy, phonon dispersion from given force constants (2 atoms): 3 s on 4 vCPUs (AMD EPYC).", "Together these used 76 vCPU-seconds."]}}